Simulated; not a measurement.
{"formula": "HfC", "space_group": "Fm-3m", "property": "the elastic constants, and the bulk, shear and Young's moduli, in HSE06", "method": {"name": "small strains in HSE06, starting from the crystal as relaxed in HSE06", "program": "dft", "run_in": "HSE06", "as_run": ["The DFT code strained the relaxed crystal in HSE06. Its stresses are corrected for a coarse k-mesh by runs of r²SCAN. r²SCAN has next to no gap there, so that correction is rough."], "in_general": "The crystal is relaxed in HSE06, with D3 dispersion if its ground state is in HSE06+D3 or has layers, chains or molecules, and strained slightly along each independent direction, in its magnetic order. Each cell's atoms are relaxed on a coarse k-mesh, and r²SCAN's change of stress on a fine one corrects for that, except in magnetic, correlated or nearly gapless insulators. The moduli are Hill's means at 0 K. The DFT code relaxes the crystal and each strained cell's atoms, and gives the stresses. Our own scripts combine them and fit the constants."}, "caution": "Some of these results are doubtful; see the notes after them.", "structure": {"cell": {"a": 4.641}, "sites": [["Hf", "4a", 0, 0, 0], ["C", "4b", 0.5, 0.5, 0.5]], "relaxed_in": "HSE06", "starting_structure": "a calculated one from the Materials Project"}, "values": {"bulk_modulus_in_HSE06_in_GPa": 248, "shear_modulus_in_HSE06_in_GPa": 202, "Young's_modulus_in_HSE06_in_GPa": 477}, "notes_on_the_results": {"notes": ["The DFT code strained the relaxed crystal in HSE06. Its stresses are corrected for a coarse k-mesh by runs of r²SCAN. r²SCAN has next to no gap there, so that correction is rough.", "Elastic constants in GPa (atoms relaxed under strains of about 2%): C₁₁ = 533, C₁₂ = 106, C₄₄ = 195.", "A polycrystal, by Hill's mean: bulk modulus 248 GPa, shear modulus 202 GPa, Young's modulus 477 GPa, Poisson's ratio 0.18.", "With 2,744 k-points on the coarse mesh in place of 1,728, the bulk and shear moduli are 248 and 202 GPa, and single strains' stiffnesses move by up to 1%.", "Held at the hybrid's lattice and not its own, and with its atoms relaxed, r²SCAN gives a bulk modulus of 246 GPa and a shear modulus of 195 GPa."], "on_the_method": {"caveats": ["With 2,744 k-points on the coarse mesh in place of 1,728, the bulk and shear moduli are 248 and 202 GPa, and single strains' stiffnesses move by up to 1%."]}}, "run_times": {"this_calculation": ["r²SCAN relaxation in a fixed cell for the elastic constants (2 atoms, 25×25×25 k-mesh, 1 step): 6 s on 4 vCPUs (AMD EPYC).", "r²SCAN relaxation in a fixed cell for the elastic constants, 2 runs (2 atoms, 25×25×25 k-mesh, 1 step): 8 to 9 s each on 16 vCPUs (AMD EPYC).", "HSE06 relaxation in a fixed cell for the elastic constants, 2 runs (2 atoms, 12×12×12 k-mesh, 1 step): 49 to 84 s each on 16 vCPUs (AMD EPYC).", "r²SCAN single point for the elastic constants, 6 runs (2 atoms): from 2 s (12×12×12 k-mesh) to 16 s (25×25×25 k-mesh) on 4 vCPUs, summing to 45 s.", "HSE06 single point for the elastic constants, 2 runs (2 atoms, 14×14×14 k-mesh): 2.3 to 4.7 min each on 16 vCPUs (Intel Xeon).", "Together these used 2.6 vCPU-hours."]}}